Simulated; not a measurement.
{"formula": "ScCuAg", "space_group": "P4/nmm", "property": "electric field gradients and quadrupole couplings", "method": {"name": "r²SCAN", "program": "dft", "known_error": "In our tests on 74 crystals, 83 quadrupole couplings of various elements lay typically 10% from the measured ones, and within 25% four times in five, though small ones can be far off."}, "notes": ["The gradients are for atoms at rest. Vzz is the tensor's principal value of largest size. A coupling is the size of eQVzz/h, for the isotope's tabulated quadrupole moment Q (Stone, IAEA, INDC(NDS)-0833, 2021)."], "caution": "Some of these results are doubtful; see the notes after them.", "values": {"sites": {"Sc": {"Vzz_1e21_V_per_m2": 0.83, "asymmetry": 0.0, "isotope": "45Sc", "quadrupole_coupling_size_MHz": 4.42, "highest_NQR_line_MHz": 0.948}, "Cu": {"Vzz_1e21_V_per_m2": -0.69, "asymmetry": 0.0, "Vzz_axis": "along c (along its bonds to Ag and Sc)", "isotope": "63Cu", "quadrupole_coupling_size_MHz": 3.67, "highest_NQR_line_MHz": 1.84}, "Ag": {"Vzz_1e21_V_per_m2": -6.19, "asymmetry": 0.0}}}, "structure": {"origin_choice": 2, "cell": {"a": 3.402, "c": 8.678}, "sites": [["Sc", "2c", 0.25, 0.25, 0.2309], ["Cu", "2c", 0.25, 0.25, 0.9257], ["Ag", "2c", 0.25, 0.25, 0.5892]], "relaxed_in": "r²SCAN", "starting_structure": "a calculated one from the Open Quantum Materials Database"}, "ground_state": {"method": "r²SCAN", "program": "dft", "energy_above_hull_meV_per_atom": 19, "magnetic_order": "none"}, "notes_on_the_results": {"notes": ["By Löwdin's projections, Cu's d orbitals hold 9.71 electrons, and dxy + dx²−y² − (dxz + dyz)/2 − dz² is +0.02, with z along the axis of Vzz. These counts move charge from anions to cations, so they compare only between sites with like neighbours, and to about 0.03 electron. A positive imbalance makes Vzz more positive, but uneven p orbitals, which aren't counted, often outweigh it.", "At Sc and Ag, a coarser mesh of k-points may change the gradient by up to a quarter, or by 0.04 × 10²¹ V/m² where it is small."]}, "run_times": {"this_property": ["r²SCAN single point with electric field gradients (6 atoms, 3,888 k-points): 14 s on 16 vCPUs (AMD EPYC).", "r²SCAN single point with electric field gradients (6 atoms, 1,960 k-points): 25 s on 4 vCPUs (AMD EPYC).", "r²SCAN single point (6 atoms, 800 k-points): 17 s on 4 vCPUs (AMD EPYC).", "Together these used 6.5 vCPU-minutes."]}}